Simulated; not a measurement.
{"formula": "Sr4GeN4", "space_group": "P2_1/c", "property": "lattice thermal conductivity", "of": {"temperature_K": 300}, "method": {"name": "the phonons' Boltzmann equation with three-phonon, four-phonon and isotope scattering, and wave-like tunnelling between branches, on forces from r²SCAN", "program": "The DFT code, phono3py 4.13 and FourPhonon 1.3, with our own scripts for the force constants", "known_error": "In our test of r²SCAN near 300 K on 44 crystals that are bonded in three dimensions, it lay typically 13% above single crystals' measured values and 50% above polycrystals', and one in ten was off by a factor of 2."}, "notes": ["The crystal is taken as perfectly ordered, and any mixing of its elements on one kind of site, as in a solid solution, would usually lower the conductivity, and greatly if their masses differ widely.", "The conductivity is a mean over directions, for the perfect lattice as it is at 0 K, whether or not that survives to this temperature.", "The force constants were fitted to the forces in 70 randomly displaced supercells, with Born charges found by perturbation theory with r²SCAN.", "The strongest bonds set the cubic forces' share, which says little of a loosely held atom.", "The carriers' medians are weighted by the heat that each mode carries, and that of the free path needn't be the product of the other two. These medians follow whichever modes still carry the heat, so more scattering can raise them.", "Branches are counted from the lowest at each wavevector.", "The phonons' mesh has 175 wavevectors, and a listed mode's share of the heat is that of all its equivalent wavevectors together. The modes nearest Γ also stand for the longer waves that the mesh misses, so their shares, and those of the lowest frequencies, depend on the mesh.", "Tunnelling between branches is in the conductivity, and is left out of the shares of the heat and of the medians.", "An element's sites are numbered in the order in which the structure lists them.", "Wavevectors q are in the reciprocal axes of the conventional cell.", "The remaining notes are on the crystal's structure and ground state.", "The gap in r²SCAN is typically 20 to 30% too narrow, by our tests."], "caution": "The crystal's structure or ground state is in some doubt; see the notes after the results.", "structure": {"cell": {"a": 9.773, "b": 6.408, "c": 11.683, "beta": 115.85}, "sites": [["Sr", "4e", 0.044, 0.081, 0.3753], ["Sr", "4e", 0.1548, 0.0792, 0.151], ["Sr", "4e", 0.3547, 0.6489, 0.2291], ["Sr", "4e", 0.4198, 0.2445, 0.4568], ["Ge", "4e", 0.2314, 0.6468, 0.4483], ["N", "4e", 0.0934, 0.7469, 0.511], ["N", "4e", 0.1644, 0.0708, 0.824], ["N", "4e", 0.2987, 0.6211, 0.884], ["N", "4e", 0.3979, 0.5299, 0.6047]], "relaxed_in": "r²SCAN", "starting_structure": "a calculated one from the Open Quantum Materials Database"}, "values": {"conductivity_W_per_m_K": 1.9, "conductivity_by_axis_W_per_m_K": {"a": 2.3, "b": 1.6, "c": 1.6}, "principal_conductivities_W_per_m_K": [1.6, 1.6, 2.3], "isotopically_pure_conductivity_W_per_m_K": 1.9, "conductivity_in_100_nm_grains_W_per_m_K": 1.5, "conductivity_by_axis_within_one_100_nm_grain_W_per_m_K": {"a": 1.8, "b": 1.3, "c": 1.3}, "frequency_below_which_heat_is_carried_in_100_nm_grains_cm-1": {"50%": 50, "90%": 157}, "percent_of_heat_by_the_lowest_three_branches_in_100_nm_grains": 56, "lattice_thermal_diffusivity_mm2_per_s": 0.97, "isochoric_heat_capacity_MJ_per_m3_K": 1.93, "heat_carriers": {"median_free_path_nm": 29, "median_speed_km_per_s": 2.7, "median_lifetime_ps": 8.2, "percent_of_heat_capacity_that_carries_half_the_heat": 0.4}, "frequency_below_which_heat_is_carried_cm-1": {"50%": 40, "90%": 138}, "percent_of_heat_by_frequency_cm-1": {"0 to 40": 48, "40 to 60": 22, "60 to 80": 10, "80 to 100": 4, "100 to 120": 3, "120 to 140": 3, "140 to 160": 3, "160 to 180": 2, "180 to 200": 1, "over 200": 4}, "percent_of_heat_by_branch": {"1": 19, "2": 25, "3": 21, "4": 4, "5": 4, "6": 3, "7 to 108": 23}, "modes_that_carry_the_most_heat": [{"branch": 3, "at": "q = (0, 0, 1/5)", "equivalent_wavevectors": 2, "frequency_cm-1": 30, "speed_km_per_s": 4.6, "lifetime_ps": 24, "percent_of_heat": 3.8}, {"branch": 3, "at": "q = (0, 1/7, 0)", "equivalent_wavevectors": 2, "frequency_cm-1": 38, "speed_km_per_s": 4.8, "lifetime_ps": 15, "percent_of_heat": 3.4}, {"branch": 2, "at": "q = (0, 1/7, 1/5)", "equivalent_wavevectors": 4, "frequency_cm-1": 30, "speed_km_per_s": 2.9, "lifetime_ps": 24, "percent_of_heat": 3.3}, {"branch": 3, "at": "q = (1/5, 0, 0)", "equivalent_wavevectors": 2, "frequency_cm-1": 40, "speed_km_per_s": 4.9, "lifetime_ps": 15, "percent_of_heat": 3.2}, {"branch": 3, "at": "q = (1/5, 0, −1/5)", "equivalent_wavevectors": 2, "frequency_cm-1": 39, "speed_km_per_s": 5.1, "lifetime_ps": 13, "percent_of_heat": 2.9}, {"branch": 2, "at": "q = (1/5, 1/7, −1/5)", "equivalent_wavevectors": 4, "frequency_cm-1": 32, "speed_km_per_s": 3.1, "lifetime_ps": 19, "percent_of_heat": 2.8}, {"branch": 1, "at": "q = (0, 1/7, 1/5)", "equivalent_wavevectors": 4, "frequency_cm-1": 27, "speed_km_per_s": 3.5, "lifetime_ps": 14, "percent_of_heat": 2.7}, {"branch": 2, "at": "q = (0, 1/7, 0)", "equivalent_wavevectors": 2, "frequency_cm-1": 23, "speed_km_per_s": 3.0, "lifetime_ps": 28, "percent_of_heat": 2.6}], "heat_capacity_weighted_anharmonic_linewidth_percent_of_frequency": 2.8, "cubic_forces_at_classical_thermal_displacements_percent_of_harmonic": 17, "four_phonon_percent_of_heat_carrying_phonons_scattering": 7, "tunnelling_percent_of_conductivity": 21}, "ground_state": {"method": "r²SCAN", "program": "dft", "energy_above_hull_meV_per_atom": 0, "magnetic_order": "none"}, "notes_on_the_results": {"notes": ["The direction of the lowest principal value lies 13° from c.", "The conductivity would be 7% higher without four-phonon scattering, and unchanged in the relaxation-time approximation.", "Our own correction for the longest sound waves, which phono3py's mesh samples poorly, gives 15% of the conductivity.", "The grains' walls are taken to scatter every phonon. The conductivity in grains includes 0.40 W/(m K) of tunnelling, which was calculated again with the walls' scattering added to the modes' widths. The values by axis within one grain include tunnelling.", "Tunnelling isn't calculated again for the mean values without four-phonon scattering and with one isotope of each element, but is held at 0.40 W/(m K).", "By the fitted force constants, the lowest optical mode at Γ is 55 cm⁻¹, moving the atoms mostly along b, with 69% of its kinetic energy on Sr (26% on Sr2 and 21% on Sr1), 19% on Ge and 12% on N; and the lowest mode of the waves that double the cell, at q = (0, 0, 1/2), is 30 cm⁻¹, moving the atoms mostly along b, with 73% of its kinetic energy on Sr (21% on Sr2 and 20% on Sr4), 15% on Ge and 12% on N. Under 40 cm⁻¹ the fit can be off by tens of cm⁻¹, and can hide a weak instability. A mode can be low because its atoms are heavy, so these shares needn't show which atom is held most loosely.", "A separate calculation of its harmonic spectrum, by frozen waves, found no imaginary mode at its own wavevectors.", "The remaining notes are on the crystal's structure and ground state.", "Learned potentials relaxed some other structures of this formula and put them higher, and DFT didn't calculate them, so one may still be lower."]}, "run_times": {"this_property": ["Drawing of randomly displaced supercells: 4 s on 4 vCPUs (Intel Xeon).", "r²SCAN single point, 74 runs: from 10 s (108 atoms, 3 k-points) to 4.2 min (180 atoms, 2×2×2 k-mesh) on 16 vCPUs, summing to 57 min.", "r²SCAN DFPT permittivity and Born charges with their ground state (36 atoms, 36 k-points, further k-points of its own for the field's response): 1.9 min on 16 vCPUs (AMD EPYC).", "phono3py and FourPhonon, phonon Boltzmann transport with three-phonon scattering and randomly sampled four-phonon processes, after a fit of force constants to given forces (36 atoms, 175 three-phonon q-points): 17 min on 16 vCPUs (AMD EPYC).", "Together these used 20 vCPU-hours."]}}